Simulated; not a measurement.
{"formula": "YGeF7", "space_group": "P2_1/c", "property": "large polarons", "method": {"name": "r²SCAN, by Fröhlich's model and Feynman's solution of it, from the band masses, the Born charges and the vibrations at Γ", "program": "dft", "known_error": "In our tests on six simple semiconductors and halides, the electrons' coupling lay within 20% of the value that follows from measurements in five (listed by Devreese, arXiv:cond-mat/0004497) and was half of it in CuCl (whose measured phonon we took from memory), and holes, edges of d or f bands and compounds of Pb, Bi or Po weren't tested."}, "notes": ["Masses are in electron masses, at the polar phonons' energy from each band edge, and α is the Fröhlich coupling. The model leaves out short-range forces, which can trap a carrier whatever its α.", "The remaining notes are on the crystal's structure and ground state.", "The gap of a halide in r²SCAN is typically 25 to 35% too narrow, by our tests."], "caution": "The crystal's structure or ground state is in some doubt; see the notes after the results.", "values": {"electron_frohlich_coupling": 4.49, "electron_polaron_binding_meV": 260, "electron_polaron_mass_m_e": 2.6, "hole_frohlich_coupling": null, "hole_polaron_binding_meV": null, "hole_polaron_mass_m_e": null, "mean_longitudinal_polar_phonon_meV": 54}, "structure": {"cell": {"a": 8.625, "b": 5.324, "c": 11.562, "beta": 118.06}, "sites": [["Y", "4e", 0.189, 0.2391, 0.2636], ["Ge", "4e", 0.2746, 0.7423, 0.0428], ["F", "4e", 0.0352, 0.606, 0.7258], ["F", "4e", 0.0394, 0.7383, 0.9526], ["F", "4e", 0.2612, 0.5531, 0.1678], ["F", "4e", 0.2724, 0.0182, 0.1315], ["F", "4e", 0.2827, 0.042, 0.4604], ["F", "4e", 0.2923, 0.5665, 0.4217], ["F", "4e", 0.4904, 0.2301, 0.3635]], "relaxed_in": "r²SCAN", "starting_structure": "a guess, made by putting other elements into another crystal's structure, and relaxing or resizing it with learned potentials"}, "ground_state": {"method": "r²SCAN", "program": "dft", "energy_above_hull_meV_per_atom": 0, "magnetic_order": "none"}, "notes_on_the_results": {"notes": ["ε∞ is 2.19 and ε₀ is 6.54, and 1/ε∞ − 1/ε₀, as a mean over directions, is 0.303. The longitudinal polar modes that screen most lie between 29 and 86 meV.", "Electrons, at Γ: the conductivity mass is 0.83, and α uses ⟨√m⟩² = 0.83. Summed over the polar modes, α is 4.49, and with a mean phonon of 54 meV the length √(ħ/2mω) is 9.2 Å. The polaron is bound by 260 meV, and its mass is 2.6.", "Holes, at Γ: their bands are flat in some direction, so they have no mass, and the model doesn't apply.", "The remaining notes are on the crystal's structure and ground state.", "Learned potentials relaxed some other structures of this formula and put them higher, and DFT didn't calculate them, so one may still be lower."]}, "run_times": {"this_property": ["r²SCAN DFPT Γ-point phonons, permittivity and Born charges with their ground state (36 atoms, 24 k-points, further k-points of its own for the field's response): 2.9 min on 16 vCPUs (Intel Xeon).", "r²SCAN single point with band energies (36 atoms, 24 k-points, bands at 105 k-points): 55 s on 16 vCPUs (Intel Xeon).", "Together these used 60 vCPU-minutes."]}}